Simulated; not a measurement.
{"formula": "LiYbCu2P2", "space_group": "P-3m1", "property": "surface energy and work function", "of": {"face": "(0 0 0 1)", "termination": "half a plane of Li, with Cu at 1.07 Å beneath it as cut"}, "method": {"name": "r²SCAN on a slab", "program": "dft", "known_error": "In our r²SCAN tests on four faces of Fe and Ni, work functions were 0.25 to 1.0 eV too low, and Fe's mean surface energy matched measurement; other magnets' are untested."}, "notes": ["The slab was started in the crystal's magnetic order, and no other was tried at the face.", "Its f electrons can settle in other orbitals than the crystal's, which isn't checked directly. In our tests that moved a metal's surface energy by about 0.1 J/m², and made an oxide's far too high.", "The surface stress is rough: in our test on one face of a metal, it went from 0.8 to 1.9 N/m with the mesh and the thickness.", "The moments are sizes, for each element's outermost atoms, however deep those lie. Each is within a sphere whose radius is about 0.4 of its atom's shortest bond, so a change in that bond at the face changes the value by that alone.", "The cut leaves half of one plane on each side, and a face that ends in a whole plane can have very different values.", "The cut breaks 22.1 Li–Cu (2.52 Å), 22.1 Li–P (2.76 Å), 14.8 Cu–P (2.62 Å) and 7.4 Li–Yb (3.27 Å) bonds per nm², for the two new faces together.", "The slab is bare and stoichiometric. A learned potential (PET-OMat) chose its cut and starting positions, from which r²SCAN relaxed it. A reconstruction may have been missed, and no other thickness was tried.", "The values leave out spin–orbit coupling.", "The remaining notes are on the crystal's structure and ground state.", "r²SCAN binds trivalent Yb too weakly, by about 0.6 eV for each Yb atom beyond its usual error, and divalent YbCl₂ by 0.4, in our tests against measurement. It also puts Yb's filled 4f levels too high, which narrows the gap of a compound of divalent Yb or closes it."], "caution": "The crystal's structure or ground state is in some doubt; see the notes after the results.", "structure": {"cell": {"a": 3.955, "c": 6.537}, "sites": [["Li", "1a", 0, 0, 0], ["Yb", "1b", 0, 0, 0.5], ["Cu", "2d", "1/3", "2/3", 0.1642], ["P", "2d", "1/3", "2/3", 0.7641]], "relaxed_in": "r²SCAN", "starting_structure": "a calculated one from the Materials Project", "slab": {"atoms": 24, "thickness_A": 13.1, "surface_cell": {"a": 3.96, "b": 6.85, "gamma": 90.0}}}, "values": {"surface_energy_J_per_m2": 0.61, "work_function_eV": 3.4, "tensile_surface_stress_averaged_over_directions_N_per_m": 0.9, "outer_atoms_move_out_from_slab_middle_A": {"Li": -0.1}, "moment_within_spheres_of_topmost_atoms_μB": {"Yb": 0.42}, "their_moment_within_spheres_in_the_crystal_μB": {"Yb": 0.36}}, "ground_state": {"method": "r²SCAN", "program": "dft", "energy_above_hull_meV_per_atom": 0, "magnetic_order": "antiferromagnetic"}, "notes_on_the_results": {"notes": ["The remaining notes are on the crystal's structure and ground state.", "DFT often gives a metal weak moments that the real one lacks, so this one's may not be real.", "Spin–orbit coupling takes the ground state's density of states at the Fermi level from 0.69 to 0.98 per eV per atom. So large a change may come from a sharp peak, and is then unreliable.", "Spin–orbit coupling takes the ground state's largest spin moment from 0.38 to 0.23 μB."]}, "run_times": {"this_property": ["The learned potential PET-OMat, first guess at the structure, which DFT may not use (12 atoms): 9 s on 4 vCPUs (Intel Xeon).", "The learned potential PET-OMat, screening and relaxations of candidate slabs, 3 runs (at most 96 atoms): from 84 s (1 face) to 2.8 min (12 faces) on 16 vCPUs, summing to 6.4 min.", "r²SCAN relaxation in a fixed cell, 4 runs (spin-polarised, cell with vacuum): from 78 s (48 atoms, 30 k-points, 5 steps) to 11 min (48 atoms, 25 k-points, 8 steps) on 16 vCPUs, summing to 21 min.", "r²SCAN single point, 7 runs (spin-polarised): from 48 s (12 atoms, 1,232 k-points) to 19 min (48 atoms, 56 k-points, cell with vacuum) on 16 vCPUs, summing to 41 min.", "Together these used 18 vCPU-hours.", "These runs were for 4 cuts of its faces together."]}}